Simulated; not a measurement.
{"formula": "CsNa2NpI8", "space_group": "P2/m", "property": "Mössbauer parameters", "of": {"nucleus": "237Np"}, "method": {"name": "r²SCAN", "program": "dft", "known_error": "In our tests its isomer shifts missed 6 measured ones by 6 mm/s on average, of a range of 92."}, "notes": ["The parameters are for atoms at rest. They are calculated with harder PAW data than usual. Velocities are for the γ ray of 59.54 keV. They are calculated without the U, on the structure and in the magnetic order that r²SCAN+U gave. The coupling is eQVzz, for the ground level's tabulated quadrupole moment Q of +3886 mb (Stone, IAEA, INDC(NDS)-0833, 2021).", "The isomer shift is against NpAl₂, from the density at the nucleus by a straight line that is fitted to the measured shifts of 6 sites. So few sites, of which only one is in a metal, make the known error itself unsure. The one of Np(VI) was missed by 16 mm/s when it was left out of the fit. We haven't compared this nucleus's calculated couplings with measured ones.", "Spin–orbit coupling is left out, which can move the gradients at and beside Np and I. In our tests it moved some heavy elements' by next to nothing, and Bi's in Bi₂Se₃ by over half.", "The gradients are those of the magnetic state, whose order, uneven filling of the orbitals or slight distortion can give a site a gradient or an asymmetry that the structure's symmetry forbids.", "The remaining notes are on the crystal's structure and ground state.", "The ground state's moments on neptunium are the spins alone, without the orbital moments that spin–orbit coupling brings. The real moments on neptunium, and their order, may be quite different, or they may vanish.", "r²SCAN+U can choose the wrong magnetic order, or give one to a crystal that really has none."], "caution": "The crystal's structure or ground state is in some doubt; see the notes after the results.", "values": {"sites": {"Np": {"isomer_shift_mm_per_s": 3, "quadrupole_coupling_mm_per_s": null}}}, "structure": {"cell": {"a": 6.781, "b": 10.75, "c": 7.692, "beta": 91.57}, "sites": [["Cs", "1a", 0, 0, 0], ["Na", "2l", 0.5, 0.2709, 0.5], ["Np", "1b", 0, 0.5, 0], ["I", "2m", 0.2495, 0, 0.4869], ["I", "2n", 0.2486, 0.5, 0.3308], ["I", "4o", 0.2472, 0.2993, 0.8457]], "relaxed_in": "r²SCAN+U (U = 1 eV on Np)", "starting_structure": "a calculated one from the Alexandria database"}, "ground_state": {"method": "r²SCAN+U", "program": "dft", "energy_above_hull_meV_per_atom": 84, "magnetic_order": "antiferromagnetic"}, "notes_on_the_results": {"notes": ["At Np the calculation gives a quadrupole coupling eQVzz of +7.50 mm/s, from Vzz = +3.83 at 61° to its shortest bond (to I) and η = 0.12, with Vzz in 10²¹ V/m².", "No quadrupole coupling is given as a value, since the f shell may be partly filled, and this calculation can't be relied on for which of its orbitals are filled.", "No hyperfine field is given, since at Np it usually comes mostly from the 5f electrons' orbital moment, which needs spin–orbit coupling.", "The remaining notes are on the crystal's structure and ground state.", "The electrons with a U may settle in several states, and this is the lowest that a search found in this cell."]}, "run_times": {"this_property": ["r²SCAN single point, 2 runs (24 atoms, spin-polarised): 5.2 min (90 k-points) and 11 min (12 k-points) on 16 vCPUs (Intel Xeon).", "r²SCAN single point with electric field gradients, 2 runs (24 atoms, spin-polarised, 800 eV cutoff): 11 min (90 k-points) and 45 min (180 k-points) on 32 vCPUs (Intel Xeon).", "Together these used 34 vCPU-hours."]}}